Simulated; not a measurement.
{"formula": "Y2Cu2O5", "space_group": "C2/m", "property": "refractive index and optical absorption", "method": {"name": "r²SCAN by independent particles, moved to HSE06's gap, without excitons, local fields, phonons or spin–orbit coupling", "program": "dft", "known_error": "We have no test on magnets, and in our tests on 54 other crystals with direct gaps over 1.2 eV, it missed the refractive index measured below the gap by 3% on average."}, "notes": ["The onsets share the error of HSE06's gap. In our tests on nine magnetic oxides of copper, HSE06's gap was always wider than the measured one, by 1.4 eV on average.", "The remaining notes are on the crystal's structure and ground state.", "r²SCAN can choose the wrong magnetic order, or give one to a crystal that really has none."], "caution": "Some of these results are doubtful; see the notes after them.", "values": {"refractive_index_at_long_wavelengths": 2.27, "electronic_permittivity": 5.18, "refractive_index_at_589_nm": 2.44, "refractive_index_at_589_nm_by_polarisation": {"at 15° from a": 1.95, "at 37° from c": 2.36, "along b": 2.91}, "birefringence_at_long_wavelengths": 0.701, "birefringence_at_589_nm": 0.956, "abbe_number": 8.7, "onset_of_direct_absorption_at_1_per_μm_eV": 3.46, "onset_above_band_gap_eV": 0.34, "onset_of_direct_absorption_at_10_per_μm_eV": 3.48, "direct_absorption_at_589_nm_per_μm": 0, "efficiency_of_an_ideal_solar_cell_0.5_μm_thick_by_direct_absorption_percent": 1.3}, "structure": {"cell": {"a": 12.34, "b": 3.894, "c": 4.89, "beta": 111.68}, "sites": [["Y", "4i", 0.3816, 0, 0.0977], ["Cu", "4i", 0.1033, 0, 0.3983], ["O", "2a", 0, 0, 0], ["O", "4i", 0.1903, 0, 0.8042], ["O", "4i", 0.4096, 0, 0.6245]], "relaxed_in": "r²SCAN", "starting_structure": "a calculated one from the Alexandria database"}, "ground_state": {"method": "r²SCAN", "program": "dft", "energy_above_hull_meV_per_atom": 61, "magnetic_order": "antiferromagnetic"}, "notes_on_the_results": {"notes": ["Every transition is moved up by 2.18 eV, which makes the least direct gap 3.46 eV, as in HSE06. The band gap in HSE06 is 3.11 eV, and without phonons nothing is absorbed between the two.", "The transition across r²SCAN's least direct gap is weak: its Kane energy 2|p|²/m is 0.18 eV, as a mean over polarisations. No transition at that point up to 3.0 eV higher has a mean Kane energy of 1 eV. But absorption is strong just above that gap, so the transition across the least direct gap doesn't describe the edge.", "The polarisations' onsets lie close together: their spread, from where one reaches 1 per μm to where all do, is 0.06 eV.", "Up to 10 eV, the mean ε₂, smoothed by 0.1 eV, has a peak of 16 at 3.6 eV.", "Sunlight (AM1.5G) offers 1.3 mA/cm² above the band gap of 3.11 eV, of which a film 500 nm thick on a mirror, with no reflection at its front, absorbs 0.5 by direct transitions. With only the radiative loss of a perfect absorber with that gap, a film's efficiency would be 1.3%. With so indirect a gap a real film also absorbs with a phonon's help, as silicon does, and could be far more efficient. That is as uncertain as the absorption near the edge.", "The shift exceeds the gap that it corrects, so the strength of the absorption near the edge is uncertain. Where that absorption is strong, the index is uncertain too, even at long wavelengths. In a magnet one shift for all transitions is crude, and those within an ion's own shell, which colour many such crystals, are missing.", "The remaining notes are on the crystal's structure and ground state.", "Another structure of this formula, a measured one (COD 1539599) in space group Pna2_1, lies 30 meV per atom below the crystal.", "Without a U, the gap in r²SCAN of a compound with moments on an open d shell can be several times too narrow."]}, "run_times": {"this_property": ["HSE06 single point with band energies (18 atoms, 48 k-points, bands at 6 k-points, spin-polarised): 43 s on 16 vCPUs (AMD EPYC).", "r²SCAN single point with independent-particle optics (18 atoms, 180 k-points, 160 bands, k·p interpolation between the k-points, spin-polarised): 90 s on 16 vCPUs (AMD EPYC).", "r²SCAN single point with independent-particle optics (18 atoms, 180 k-points, 1 k-point for the optics, 43 empty bands, spin-polarised): 42 s on 16 vCPUs (AMD EPYC).", "Together these used 47 vCPU-minutes."]}}